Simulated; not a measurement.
{"formula": "HgNp(PO4)2", "space_group": "C2/m", "property": "band gap", "method": {"name": "HSE06, without phonons or spin–orbit coupling", "program": "dft", "known_error": "We have no test on such magnets, and in our tests on four magnetic dioxides of actinides HSE06 missed the measured gap by 0.3 eV on average."}, "notes": ["Whether the gap is direct is judged in the zone of the magnetic cell, which is twice as large as the crystal's primitive cell and folds its bands.", "Spin–orbit coupling, which is left out, splits a partly filled f shell, and may change this gap markedly.", "The remaining notes are on the crystal's structure and ground state.", "A partly filled 5f shell has several states in r²SCAN, and a calculation can end in one that is up to 0.1 eV per atom above the lowest, with another gap and another ranking of the magnetic orders.", "The ground state's moments on neptunium are the spins alone, without the orbital moments that spin–orbit coupling brings. The real moments on neptunium, and their order, may be quite different, or they may vanish.", "r²SCAN puts the filled 5f levels of neptunium too high and the empty ones too low, so the real gap may be much wider than r²SCAN's, as it was by 1.5 to 2 eV in our tests of three dioxides.", "r²SCAN can choose the wrong magnetic order, or give one to a crystal that really has none."], "structure": {"cell": {"a": 8.752, "b": 5.642, "c": 7.717, "beta": 100.28}, "sites": [["Hg", "2a", 0, 0, 0], ["Np", "2c", 0, 0, 0.5], ["P", "4i", 0.3275, 0, 0.268], ["O", "4i", 0.2263, 0, 0.4111], ["O", "4i", 0.2317, 0, 0.0802], ["O", "8j", 0.0691, 0.277, 0.7099]], "relaxed_in": "r²SCAN", "starting_structure": "a calculated one from the Alexandria database"}, "values": {"band_gap_eV": 3.99, "gap_type": "indirect, but nearly direct", "least_direct_gap_eV": 4.01, "band_gap_with_spin_orbit_eV": null}, "ground_state": {"method": "r²SCAN", "program": "dft", "energy_above_hull_meV_per_atom": 5, "band_gap_eV": 1.93, "band_gap_with_spin_orbit_eV": 1.81, "magnetic_order": "antiferromagnetic"}, "notes_on_the_results": {"notes": ["HSE06 with spin–orbit coupling isn't set up here for magnets. The change that the coupling makes in r²SCAN would leave a gap of 3.87 eV, but what it does to this partly filled shell there needn't hold in HSE06."]}, "run_times": {"this_property": ["HSE06 single point with band energies, 2 runs (24 atoms, 24 k-points, bands at 6 k-points, spin-polarised): 8.6 to 14 min each on 16 vCPUs.", "PBEsol+U single point, 2 runs (24 atoms, 8 k-points, spin-polarised): 13 to 46 s each on 4 vCPUs (Intel Xeon).", "PBEsol+U single point (24 atoms, 8 k-points, spin-polarised): 36 s on 16 vCPUs (AMD EPYC).", "PBEsol+U search for the lowest filling of the orbitals (24 atoms, 8 k-points, spin-polarised, light settings): 2.8 min on 4 vCPUs (Intel Xeon).", "Together these used 6.4 vCPU-hours."]}}